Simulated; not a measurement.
{"material": "amorphous P₀.₈Hf₀.₂O₁.₇₅N₀.₄₄ on 3C-SiC", "family": "amorphous insulators on silicon, germanium and other cubic channels", "design": {"channel": "3C-SiC", "host": "P", "guest": "Hf", "share": 0.2, "nitrogen": 0.2}, "what": "one periodic stack of amorphous P₀.₈Hf₀.₂O₁.₇₅N₀.₄₄ and 3C-SiC(001), with two interfaces", "formula": "Hf6C60N16O68P24Si70", "method": "A stack is periodic, with two abrupt interfaces on 3C-SiC(001), and has no native oxide, interlayer, hydrogen or fixed charge. Both of the channel's faces end in Si. The insulator has just enough extra anions to take the electrons of the faces' cut bonds. The insulator was melted and quenched between the faces by the learned potential PET-MAD, with every mass set to 25 u, under restraints that keep the channel whole, its back bonds free of anions, the anions apart and the film unpolarised. Then r²SCAN relaxed it for up to about eight steps at one k-point, with the channel's inner planes held, and lined up the two sides by the potentials at their atoms. The insulator's edges are medians over 4 cells of the glass alone, which PET-MAD quenched and r²SCAN relaxed. They are from PBE0 with 1/ε∞ of exact exchange, in one snapshot of PET-MAD's zero-point and 300 K vibrations. The channel's edges are HSE06's at r²SCAN's lattice, with the valence edge raised as spin–orbit coupling raises r²SCAN's. The code is our DFT code, but for the channel's lattice and spin–orbit shift and the glass's ε∞, which are VASP's.", "check_against_measurements": {"summary": "This method failed its check, against internal photoemission from one group on 12 channels and photoemission from seven groups on silicon. Between channels, a change in the insulator's conduction edge over the channel's valence edge was 0.68 eV off (root mean square), where 0.5 was allowed and predicting no change gives 0.70. A change of insulator was 0.69 eV off for electrons, against 0.64, and 0.87 for holes, against 0.92. Without silica, both were about twice as far off as predicting no change. Against internal photoemission, the conduction edges of insulators other than silica lay 0.5 eV too low on silicon, on average, and 0.5 eV too high on germanium. Barriers for holes were 0.7 eV too high on average, and Al₂O₃'s and HfO₂'s on silicon 0.9 to 2.3 eV too high. Nine of the alloy channels weren't compared, SiGe among them. The channel's gap, which the barrier for electrons subtracts, is unchecked, as are the density, the permittivity and the bonds.", "properties": {}}, "caveats": ["The potential feels no long-range field, and it sets where the ions near the interface end up, and so the interface's dipole. Melting eight pairs again in r²SCAN moved their mean barriers by up to 0.7 eV, and the standard errors leave that out.", "A stack has a gap if r²SCAN gives it over 0.3 eV at its one k-point. The others are averaged in, and the mean is unsound if they are the majority.", "By our own rule, a cell is partly crystallised if its cations' strongest Bragg peak is over half a perfect crystal's. Glassy ones have 0.15 to 0.4 of it, and some lie between.", "The hybrid's gaps of these glasses can miss those of real films by about 2 eV either way. Silica's is 9.9 eV against a measured 8.9 (Afanas'ev and Stesmans, 2000)."], "this_stack": {"electron_barrier_ev": null, "hole_barrier_ev": null, "r2scan_gap_at_one_k_point_ev": 0.024}, "mean_of_all_stacks": {"electron_barrier_ev": null, "hole_barrier_ev": null, "percent_with_a_gap": 10.0}, "partly_crystallised": false, "strongest_bragg_peak_of_the_cations": 0.282, "mean_atom_of_the_channel_faces": {"bonds_to_insulator_anions": 2.05, "bonds_to_insulator_cations": 0.0, "bonds_along_the_face": 0.0, "share_with_under_four_bonds": 0.0}, "largest_force_left_ev_angstrom": 0.195, "quench_ps": 14.4, "structure_from_learned_potential": {"lattice_angstrom": [[8.708, 4.354, 0.0], [-4.354, 8.708, 0.0], [0.0, 0.0, 32.788]], "sites_fractional": [["Si", 0.9974, 0.003, 0.3984], ["Si", 0.2932, 0.097, 0.3967], ["Si", 0.2228, 0.4019, 0.4], ["Si", 0.5045, 0.5001, 0.3934], ["Si", 0.4084, 0.8043, 0.396], ["Si", 0.7011, 0.9038, 0.3984], ["Si", 0.58, 0.1943, 0.3954], ["Si", 0.8576, 0.2987, 0.4016], ["Si", 0.7975, 0.6197, 0.4088], ["Si", 0.1062, 0.7004, 0.3985], ["C", 0.2476, 0.2509, 0.3654], ["C", 0.3487, 0.9502, 0.3639], ["C", 0.4536, 0.653, 0.3632], ["C", 0.5464, 0.3476, 0.3625], ["C", 0.6452, 0.0489, 0.3642], ["C", 0.7508, 0.7509, 0.3672], ["C", 0.8395, 0.4549, 0.3691], ["C", 0.9442, 0.1582, 0.3679], ["C", 0.051, 0.8508, 0.3659], ["C", 0.1534, 0.5462, 0.3668], ["Si", 0.0952, 0.2035, 0.3331], ["Si", 0.1985, 0.8998, 0.3318], ["Si", 0.3007, 0.5998, 0.3317], ["Si", 0.3966, 0.2992, 0.3308], ["Si", 0.4987, 0.999, 0.3311], ["Si", 0.6049, 0.7013, 0.3319], ["Si", 0.6999, 0.4014, 0.3321], ["Si", 0.7976, 0.1012, 0.3324], ["Si", 0.8999, 0.7987, 0.333], ["Si", 0.9958, 0.4984, 0.3347], ["C", 0.15, 0.05, 0.2988], ["C", 0.45, 0.15, 0.2988], ["C", 0.35, 0.45, 0.2988], ["C", 0.65, 0.55, 0.2988], ["C", 0.55, 0.85, 0.2988], ["C", 0.85, 0.95, 0.2988], ["C", 0.75, 0.25, 0.2988], ["C", 0.05, 0.35, 0.2988], ["C", 0.95, 0.65, 0.2988], ["C", 0.25, 0.75, 0.2988], ["Si", 0.0, 0.0, 0.2656], ["Si", 0.3, 0.1, 0.2656], ["Si", 0.2, 0.4, 0.2656], ["Si", 0.5, 0.5, 0.2656], ["Si", 0.4, 0.8, 0.2656], ["Si", 0.7, 0.9, 0.2656], ["Si", 0.6, 0.2, 0.2656], ["Si", 0.9, 0.3, 0.2656], ["Si", 0.8, 0.6, 0.2656], ["Si", 0.1, 0.7, 0.2656], ["C", 0.25, 0.25, 0.2324], ["C", 0.35, 0.95, 0.2324], ["C", 0.45, 0.65, 0.2324], ["C", 0.55, 0.35, 0.2324], ["C", 0.65, 0.05, 0.2324], ["C", 0.75, 0.75, 0.2324], ["C", 0.85, 0.45, 0.2324], ["C", 0.95, 0.15, 0.2324], ["C", 0.05, 0.85, 0.2324], ["C", 0.15, 0.55, 0.2324], ["Si", 0.1, 0.2, 0.1992], ["Si", 0.2, 0.9, 0.1992], ["Si", 0.3, 0.6, 0.1992], ["Si", 0.4, 0.3, 0.1992], ["Si", 0.5, 1.0, 0.1992], ["Si", 0.6, 0.7, 0.1992], ["Si", 0.7, 0.4, 0.1992], ["Si", 0.8, 0.1, 0.1992], ["Si", 0.9, 0.8, 0.1992], ["Si", 1.0, 0.5, 0.1992], ["C", 0.15, 0.05, 0.166], ["C", 0.45, 0.15, 0.166], ["C", 0.35, 0.45, 0.166], ["C", 0.65, 0.55, 0.166], ["C", 0.55, 0.85, 0.166], ["C", 0.85, 0.95, 0.166], ["C", 0.75, 0.25, 0.166], ["C", 0.05, 0.35, 0.166], ["C", 0.95, 0.65, 0.166], ["C", 0.25, 0.75, 0.166], ["Si", 0.0, 0.0, 0.1328], ["Si", 0.3, 0.1, 0.1328], ["Si", 0.2, 0.4, 0.1328], ["Si", 0.5, 0.5, 0.1328], ["Si", 0.4, 0.8, 0.1328], ["Si", 0.7, 0.9, 0.1328], ["Si", 0.6, 0.2, 0.1328], ["Si", 0.9, 0.3, 0.1328], ["Si", 0.8, 0.6, 0.1328], ["Si", 0.1, 0.7, 0.1328], ["C", 0.25, 0.25, 0.0996], ["C", 0.35, 0.95, 0.0996], ["C", 0.45, 0.65, 0.0996], ["C", 0.55, 0.35, 0.0996], ["C", 0.65, 0.05, 0.0996], ["C", 0.75, 0.75, 0.0996], ["C", 0.85, 0.45, 0.0996], ["C", 0.95, 0.15, 0.0996], ["C", 0.05, 0.85, 0.0996], ["C", 0.15, 0.55, 0.0996], ["Si", 0.0998, 0.2029, 0.0659], ["Si", 0.2025, 0.9007, 0.0656], ["Si", 0.2998, 0.5987, 0.0672], ["Si", 0.3991, 0.3002, 0.0665], ["Si", 0.4989, 0.9971, 0.0652], ["Si", 0.6012, 0.6987, 0.0664], ["Si", 0.7013, 0.3986, 0.0668], ["Si", 0.7996, 0.0993, 0.0661], ["Si", 0.8988, 0.8013, 0.066], ["Si", 0.9993, 0.5019, 0.0665], ["C", 0.153, 0.0514, 0.0316], ["C", 0.4503, 0.1484, 0.0321], ["C", 0.3492, 0.4502, 0.0345], ["C", 0.6521, 0.5472, 0.0341], ["C", 0.5502, 0.8463, 0.0319], ["C", 0.8473, 0.9509, 0.0322], ["C", 0.7506, 0.2491, 0.0335], ["C", 0.0483, 0.3542, 0.0337], ["C", 0.9496, 0.652, 0.0334], ["C", 0.2512, 0.7474, 0.0343], ["Si", 0.9992, 0.0028, 0.0001], ["Si", 0.2912, 0.1377, 0.9998], ["Si", 0.1968, 0.4103, 0.9998], ["Si", 0.5028, 0.4889, 0.0027], ["Si", 0.404, 0.773, 0.0007], ["Si", 0.6996, 0.8975, 0.9979], ["Si", 0.6023, 0.201, 0.0005], ["Si", 0.9009, 0.3009, 0.0009], ["Si", 0.8006, 0.5983, 0.0011], ["Si", 0.1, 0.7055, 0.0011], ["O", 0.1477, 0.5602, 0.9782], ["N", 0.8567, 0.6848, 0.7605], ["P", 0.6166, 0.593, 0.8679], ["Hf", 0.4724, 0.2779, 0.5335], ["O", 0.3035, 0.7784, 0.7107], ["N", 0.8945, 0.0709, 0.5545], ["P", 0.9313, 0.5991, 0.6402], ["O", 0.5708, 0.3782, 0.655], ["P", 0.0183, 0.8732, 0.6626], ["P", 0.7743, 0.7192, 0.4982], ["P", 0.7285, 0.7507, 0.7798], ["O", 0.63, 0.8214, 0.6254], ["P", 0.2129, 0.1821, 0.5824], ["O", 0.4159, 0.0821, 0.5207], ["O", 0.0075, 0.9174, 0.4991], ["N", 0.6492, 0.0552, 0.9709], ["O", 0.8501, 0.4499, 0.9784], ["N", 0.1637, 0.9404, 0.6626], ["O", 0.0003, 0.8095, 0.709], ["O", 0.1408, 0.8818, 0.8235], ["O", 0.8869, 0.8897, 0.8924], ["P", 0.5815, 0.0656, 0.9225], ["O", 0.1479, 0.0507, 0.4197], ["O", 0.3674, 0.4562, 0.4181], ["Hf", 0.2885, 0.6606, 0.7628], ["Hf", 0.5037, 0.9813, 0.6095], ["P", 0.6096, 0.2986, 0.866], ["O", 0.3543, 0.8709, 0.9651], ["O", 0.4262, 0.9386, 0.6639], ["N", 0.2805, 0.8719, 0.4961], ["O", 0.7295, 0.8315, 0.5239], ["N", 0.2626, 0.7531, 0.4244], ["O", 0.6148, 0.5731, 0.8218], ["P", 0.2961, 0.733, 0.4738], ["P", 0.313, 0.966, 0.5327], ["P", 0.0638, 0.5942, 0.518], ["O", 0.9196, 0.3576, 0.4453], ["O", 0.6045, 0.9209, 0.905], ["N", 0.2117, 0.763, 0.8923], ["P", 0.5548, 0.5516, 0.4746], ["O", 0.9857, 0.6963, 0.8489], ["Hf", 0.547, 0.3755, 0.7863], ["O", 0.6884, 0.3848, 0.7425], ["O", 0.5492, 0.86, 0.4197], ["O", 0.3168, 0.0312, 0.7227], ["O", 0.0987, 0.6033, 0.7443], ["O", 0.8473, 0.9622, 0.4197], ["N", 0.1703, 0.0442, 0.5517], ["O", 0.2106, 0.636, 0.8207], ["O", 0.7706, 0.7343, 0.4515], ["O", 0.5025, 0.6803, 0.8844], ["O", 0.1642, 0.3508, 0.4451], ["P", 0.4659, 0.4435, 0.6247], ["O", 0.4571, 0.6289, 0.9782], ["O", 0.3223, 0.4394, 0.637], ["O", 0.1652, 0.6325, 0.4822], ["O", 0.0497, 0.8532, 0.979], ["O", 0.2467, 0.0838, 0.7922], ["O", 0.6672, 0.101, 0.5962], ["O", 0.041, 0.4346, 0.5085], ["P", 0.2956, 0.9166, 0.6886], ["N", 0.629, 0.5395, 0.4286], ["N", 0.6469, 0.1922, 0.8997], ["N", 0.7833, 0.6007, 0.6209], ["O", 0.8389, 0.3005, 0.5881], ["O", 0.4236, 0.0746, 0.9264], ["P", 0.2861, 0.9474, 0.8136], ["O", 0.7611, 0.6583, 0.8812], ["O", 0.0073, 0.4734, 0.6193], ["O", 0.4188, 0.5164, 0.7643], ["O", 0.9683, 0.6407, 0.4203], ["P", 0.7733, 0.1646, 0.5655], ["O", 0.8954, 0.9482, 0.651], ["O", 0.5173, 0.601, 0.6181], ["O", 0.5537, 0.3478, 0.9787], ["O", 0.6243, 0.4507, 0.89], ["O", 0.6807, 0.2275, 0.5325], ["P", 0.8551, 0.7797, 0.8643], ["O", 0.2661, 0.2923, 0.5523], ["N", 0.035, 0.1781, 0.4927], ["O", 0.7048, 0.3072, 0.8287], ["O", 0.4425, 0.2124, 0.7609], ["O", 0.3874, 0.8892, 0.5681], ["N", 0.4369, 0.6585, 0.4802], ["O", 0.4375, 0.1485, 0.4203], ["O", 0.6782, 0.5834, 0.5046], ["P", 0.1464, 0.737, 0.851], ["O", 0.9497, 0.1522, 0.9785], ["O", 0.9176, 0.6499, 0.5081], ["N", 0.9156, 0.5669, 0.689], ["O", 0.1942, 0.2598, 0.7375], ["O", 0.7767, 0.8209, 0.8234], ["Hf", 0.7327, 0.4346, 0.688], ["O", 0.3644, 0.9767, 0.852], ["O", 0.1155, 0.626, 0.5582], ["P", 0.6461, 0.673, 0.638], ["P", 0.9683, 0.6614, 0.7258], ["O", 0.3443, 0.1311, 0.605], ["O", 0.6396, 0.6352, 0.6836], ["P", 0.2975, 0.162, 0.7505], ["O", 0.7145, 0.2379, 0.4218], ["O", 0.7502, 0.7453, 0.9777], ["O", 0.3619, 0.8457, 0.7867], ["O", 0.508, 0.3835, 0.5828], ["O", 0.4677, 0.3118, 0.8453], ["O", 0.8826, 0.3014, 0.6613], ["O", 0.5059, 0.4078, 0.488], ["Hf", 0.3939, 0.8591, 0.9042], ["P", 0.9606, 0.3124, 0.6208], ["N", 0.0876, 0.2229, 0.6105], ["P", 0.0139, 0.0467, 0.5223], ["P", 0.0405, 0.3189, 0.4744], ["N", 0.2431, 0.2712, 0.9738], ["O", 0.0285, 0.7259, 0.6362]]}, "structure_after_r2scan": {"lattice_angstrom": [[8.708, 4.354, 0.0], [-4.354, 8.708, 0.0], [0.0, 0.0, 32.788]], "sites_fractional": [["Si", 0.9987, 0.0018, 0.3975], ["Si", 0.2944, 0.0973, 0.3961], ["Si", 0.2242, 0.4017, 0.399], ["Si", 0.5057, 0.499, 0.3931], ["Si", 0.4098, 0.8043, 0.3957], ["Si", 0.702, 0.903, 0.3978], ["Si", 0.5809, 0.1939, 0.3947], ["Si", 0.8598, 0.2952, 0.4012], ["Si", 0.7993, 0.6177, 0.4075], ["Si", 0.1074, 0.6991, 0.3981], ["C", 0.2481, 0.2507, 0.365], ["C", 0.3491, 0.9497, 0.3638], ["C", 0.4545, 0.6525, 0.3634], ["C", 0.5473, 0.3474, 0.3622], ["C", 0.6458, 0.0483, 0.3639], ["C", 0.7514, 0.7502, 0.3668], ["C", 0.8424, 0.4533, 0.3694], ["C", 0.9452, 0.157, 0.3675], ["C", 0.0521, 0.8495, 0.3657], ["C", 0.1549, 0.546, 0.3665], ["Si", 0.0959, 0.203, 0.3329], ["Si", 0.1992, 0.8996, 0.3317], ["Si", 0.3018, 0.5997, 0.3317], ["Si", 0.3974, 0.2996, 0.3307], ["Si", 0.499, 0.9988, 0.3311], ["Si", 0.6048, 0.7013, 0.3319], ["Si", 0.7009, 0.4008, 0.3322], ["Si", 0.7979, 0.1009, 0.3323], ["Si", 0.9004, 0.7983, 0.333], ["Si", 0.997, 0.4982, 0.3345], ["C", 0.15, 0.05, 0.2988], ["C", 0.45, 0.15, 0.2988], ["C", 0.35, 0.45, 0.2988], ["C", 0.65, 0.55, 0.2988], ["C", 0.55, 0.85, 0.2988], ["C", 0.85, 0.95, 0.2988], ["C", 0.75, 0.25, 0.2988], ["C", 0.05, 0.35, 0.2988], ["C", 0.95, 0.65, 0.2988], ["C", 0.25, 0.75, 0.2988], ["Si", 0.0, 0.0, 0.2656], ["Si", 0.3, 0.1, 0.2656], ["Si", 0.2, 0.4, 0.2656], ["Si", 0.5, 0.5, 0.2656], ["Si", 0.4, 0.8, 0.2656], ["Si", 0.7, 0.9, 0.2656], ["Si", 0.6, 0.2, 0.2656], ["Si", 0.9, 0.3, 0.2656], ["Si", 0.8, 0.6, 0.2656], ["Si", 0.1, 0.7, 0.2656], ["C", 0.25, 0.25, 0.2324], ["C", 0.35, 0.95, 0.2324], ["C", 0.45, 0.65, 0.2324], ["C", 0.55, 0.35, 0.2324], ["C", 0.65, 0.05, 0.2324], ["C", 0.75, 0.75, 0.2324], ["C", 0.85, 0.45, 0.2324], ["C", 0.95, 0.15, 0.2324], ["C", 0.05, 0.85, 0.2324], ["C", 0.15, 0.55, 0.2324], ["Si", 0.1, 0.2, 0.1992], ["Si", 0.2, 0.9, 0.1992], ["Si", 0.3, 0.6, 0.1992], ["Si", 0.4, 0.3, 0.1992], ["Si", 0.5, 1.0, 0.1992], ["Si", 0.6, 0.7, 0.1992], ["Si", 0.7, 0.4, 0.1992], ["Si", 0.8, 0.1, 0.1992], ["Si", 0.9, 0.8, 0.1992], ["Si", 1.0, 0.5, 0.1992], ["C", 0.15, 0.05, 0.166], ["C", 0.45, 0.15, 0.166], ["C", 0.35, 0.45, 0.166], ["C", 0.65, 0.55, 0.166], ["C", 0.55, 0.85, 0.166], ["C", 0.85, 0.95, 0.166], ["C", 0.75, 0.25, 0.166], ["C", 0.05, 0.35, 0.166], ["C", 0.95, 0.65, 0.166], ["C", 0.25, 0.75, 0.166], ["Si", 0.0, 0.0, 0.1328], ["Si", 0.3, 0.1, 0.1328], ["Si", 0.2, 0.4, 0.1328], ["Si", 0.5, 0.5, 0.1328], ["Si", 0.4, 0.8, 0.1328], ["Si", 0.7, 0.9, 0.1328], ["Si", 0.6, 0.2, 0.1328], ["Si", 0.9, 0.3, 0.1328], ["Si", 0.8, 0.6, 0.1328], ["Si", 0.1, 0.7, 0.1328], ["C", 0.25, 0.25, 0.0996], ["C", 0.35, 0.95, 0.0996], ["C", 0.45, 0.65, 0.0996], ["C", 0.55, 0.35, 0.0996], ["C", 0.65, 0.05, 0.0996], ["C", 0.75, 0.75, 0.0996], ["C", 0.85, 0.45, 0.0996], ["C", 0.95, 0.15, 0.0996], ["C", 0.05, 0.85, 0.0996], ["C", 0.15, 0.55, 0.0996], ["Si", 0.1031, 0.201, 0.0651], ["Si", 0.2034, 0.9022, 0.0652], ["Si", 0.2993, 0.6003, 0.0675], ["Si", 0.3985, 0.3003, 0.0667], ["Si", 0.4977, 0.9988, 0.0652], ["Si", 0.5998, 0.6994, 0.0662], ["Si", 0.7012, 0.3998, 0.067], ["Si", 0.8004, 0.0995, 0.0664], ["Si", 0.8993, 0.8017, 0.0662], ["Si", 0.9993, 0.5032, 0.0667], ["C", 0.1586, 0.0531, 0.0297], ["C", 0.4512, 0.153, 0.0333], ["C", 0.3508, 0.4525, 0.0346], ["C", 0.6518, 0.548, 0.034], ["C", 0.5463, 0.8466, 0.0309], ["C", 0.8489, 0.9517, 0.0326], ["C", 0.7536, 0.2511, 0.0342], ["C", 0.0482, 0.354, 0.034], ["C", 0.9492, 0.6523, 0.0335], ["C", 0.2502, 0.7473, 0.0345], ["Si", 0.001, 0.004, 0.0001], ["Si", 0.3087, 0.1348, 0.9939], ["Si", 0.1958, 0.4177, 0.0009], ["Si", 0.5041, 0.4895, 0.0027], ["Si", 0.3994, 0.7704, 0.9999], ["Si", 0.7009, 0.8957, 0.9993], ["Si", 0.6049, 0.2035, 0.0027], ["Si", 0.9017, 0.302, 0.0008], ["Si", 0.801, 0.5987, 0.0013], ["Si", 0.0984, 0.7081, 0.0015], ["O", 0.147, 0.5632, 0.9785], ["N", 0.8957, 0.6707, 0.7602], ["P", 0.6309, 0.553, 0.8648], ["Hf", 0.4942, 0.2647, 0.5325], ["O", 0.3516, 0.7737, 0.7137], ["N", 0.9181, 0.0561, 0.5548], ["P", 0.9472, 0.5845, 0.6386], ["O", 0.6063, 0.3509, 0.655], ["P", 0.0535, 0.8531, 0.6588], ["P", 0.7774, 0.7189, 0.4972], ["P", 0.7552, 0.7282, 0.7735], ["O", 0.6269, 0.8009, 0.6318], ["P", 0.237, 0.1733, 0.583], ["O", 0.4356, 0.0702, 0.5191], ["O", 0.0314, 0.9164, 0.4988], ["N", 0.6485, 0.0543, 0.9736], ["O", 0.8501, 0.4502, 0.9785], ["N", 0.2066, 0.9027, 0.659], ["O", 0.0206, 0.7973, 0.7055], ["O", 0.1433, 0.849, 0.8246], ["O", 0.8831, 0.8639, 0.8875], ["P", 0.5456, 0.0532, 0.933], ["O", 0.1484, 0.0509, 0.419], ["O", 0.3685, 0.4543, 0.4176], ["Hf", 0.3141, 0.6429, 0.7616], ["Hf", 0.519, 0.9706, 0.6145], ["P", 0.5835, 0.2694, 0.8662], ["O", 0.3311, 0.8411, 0.9608], ["O", 0.4539, 0.9682, 0.673], ["N", 0.2929, 0.859, 0.4985], ["O", 0.7346, 0.8331, 0.5224], ["N", 0.2641, 0.7524, 0.4247], ["O", 0.6375, 0.5296, 0.8195], ["P", 0.3004, 0.7244, 0.4733], ["P", 0.3361, 0.9555, 0.5338], ["P", 0.066, 0.5925, 0.5174], ["O", 0.9209, 0.3396, 0.4469], ["O", 0.5538, 0.9075, 0.917], ["N", 0.2053, 0.6972, 0.8894], ["P", 0.562, 0.5453, 0.4742], ["O", 0.9824, 0.6627, 0.8447], ["Hf", 0.5556, 0.3456, 0.785], ["O", 0.7073, 0.3555, 0.7442], ["O", 0.5508, 0.8589, 0.4191], ["O", 0.2814, 0.0144, 0.7277], ["O", 0.1348, 0.5905, 0.7352], ["O", 0.8493, 0.9608, 0.4189], ["N", 0.1945, 0.0366, 0.5523], ["O", 0.2053, 0.6031, 0.814], ["O", 0.7726, 0.7332, 0.4508], ["O", 0.5116, 0.6391, 0.8792], ["O", 0.1648, 0.352, 0.4444], ["P", 0.4965, 0.4129, 0.6256], ["O", 0.4587, 0.6265, 0.9761], ["O", 0.354, 0.3993, 0.6384], ["O", 0.1676, 0.6277, 0.4815], ["O", 0.0464, 0.8535, 0.9788], ["O", 0.2665, 0.0583, 0.8013], ["O", 0.6889, 0.0747, 0.5973], ["O", 0.0397, 0.4339, 0.5079], ["P", 0.3223, 0.9103, 0.6922], ["N", 0.6327, 0.5365, 0.4283], ["N", 0.5817, 0.1674, 0.9021], ["N", 0.801, 0.5997, 0.6193], ["O", 0.8556, 0.2781, 0.5891], ["O", 0.3978, 0.0858, 0.9521], ["P", 0.2915, 0.9161, 0.8207], ["O", 0.7661, 0.6291, 0.88], ["O", 0.0183, 0.4571, 0.6172], ["O", 0.4389, 0.4943, 0.7623], ["O", 0.9697, 0.6383, 0.4199], ["P", 0.7905, 0.1439, 0.5668], ["O", 0.9402, 0.9386, 0.6452], ["O", 0.5373, 0.5732, 0.62], ["O", 0.553, 0.3471, 0.9793], ["O", 0.6362, 0.4153, 0.8888], ["O", 0.6993, 0.203, 0.5331], ["P", 0.8562, 0.7492, 0.8608], ["O", 0.2924, 0.2834, 0.5532], ["N", 0.0608, 0.1796, 0.4961], ["O", 0.684, 0.2467, 0.8309], ["O", 0.4482, 0.1809, 0.7612], ["O", 0.4125, 0.8821, 0.5693], ["N", 0.4395, 0.6471, 0.4791], ["O", 0.4386, 0.1481, 0.4196], ["O", 0.6836, 0.5827, 0.5044], ["P", 0.1436, 0.6945, 0.8468], ["O", 0.9496, 0.1536, 0.9784], ["O", 0.9228, 0.6536, 0.5072], ["N", 0.9342, 0.5515, 0.6873], ["O", 0.1938, 0.2459, 0.7525], ["O", 0.774, 0.7859, 0.8201], ["Hf", 0.7583, 0.4101, 0.6909], ["O", 0.3525, 0.9346, 0.8626], ["O", 0.1188, 0.6219, 0.5576], ["P", 0.6614, 0.6517, 0.6402], ["P", 0.9972, 0.6476, 0.7223], ["O", 0.3667, 0.1193, 0.6056], ["O", 0.6622, 0.6067, 0.6853], ["P", 0.2966, 0.14, 0.7583], ["O", 0.715, 0.2375, 0.4209], ["O", 0.7506, 0.7451, 0.978], ["O", 0.3759, 0.82, 0.7941], ["O", 0.5401, 0.3588, 0.5832], ["O", 0.452, 0.3128, 0.8438], ["O", 0.9079, 0.2826, 0.6622], ["O", 0.52, 0.3996, 0.4882], ["Hf", 0.3835, 0.78, 0.9053], ["P", 0.98, 0.2961, 0.621], ["N", 0.1092, 0.213, 0.6097], ["P", 0.0419, 0.0444, 0.5234], ["P", 0.0475, 0.3163, 0.4747], ["N", 0.2336, 0.2763, 0.9746], ["O", 0.0537, 0.7037, 0.6346]]}, "definitions": "The barrier for holes is the channel's valence edge less the insulator's, and that for electrons is the insulator's conduction edge less the channel's. By our own rule, the glass's valence edge passes over one filled level for every 20 anions, which in oxides usually puts it 0.2 to 0.7 eV under the highest, and with nitrogen can put it further. Its conduction edge passes over up to as many empty levels that are spread over fewer than ten atoms.", "notes_on_the_results": {"why_null": "Most of this design's stacks have no gap, so charge can cross their interfaces and pin the line-up. The mean barriers are left null, as are those of each stack with no gap."}, "run_times": ["r²SCAN and HSE06 on the channel's crystal in our DFT code (8 atoms): 9 s on 16 vCPUs (AMD EPYC).", "melt, quench and vibrations of the glass with PET-MAD, 6 runs (111 atoms): 1,717 to 2,786 s each on 4 vCPUs (AMD EPYC).", "r²SCAN relaxation of the glass in our DFT code, 4 runs (111 atoms): 376 to 580 s each on 16 vCPUs (AMD EPYC).", "levels of the glass in our DFT code, once with HSE06 and twice with dielectric-dependent PBE0, 4 runs (111 atoms): 298 to 375 s each on 16 vCPUs (AMD EPYC, Intel Xeon).", "r²SCAN relaxation of the glass in our DFT code, with no result, 2 runs: 558 to 807 s each on 16 vCPUs (AMD EPYC).", "melt and quench of the insulator on the channel with PET-MAD, 10 runs (244 atoms): 829 to 1,654 s each on 16 vCPUs (AMD EPYC, Intel Xeon).", "r²SCAN relaxation of the stack in our DFT code, 10 runs (244 atoms): 167 to 463 s each on 16 vCPUs (AMD EPYC, Intel Xeon)."]}